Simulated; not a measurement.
{"formula": "TiV2W5", "space_group": "I4/mmm", "property": "relaxed structure and formation energy", "method": {"name": "r²SCAN", "program": "dft", "known_error": "On alloys and other crystals with few anions or none in our tests, it missed measured formation enthalpies by 0.05 eV per atom and volumes by 1.5% on average. Its competing phases and elements may have used any of our builds. Put on one zero, their energies agreed within 0.13 meV per atom in nine of ten, but about one magnetic run in fifty ended in another state."}, "notes": ["A learned potential took the relaxation's first steps, and DFT finished it. No distortion of lower symmetry was looked for, except any that an order of spins or orbitals brings, so the crystal may be unstable against one.", "The values with spin–orbit coupling rest on a further run, with no atom moved. All the others leave it out.", "The hull is built from a list of measured and predicted phases of these elements, in the same method. Most of those were relaxed by a learned potential and then loosely by DFT, which in a few left the potential's cell as it was.", "In our tests the cohesive energies of 22 transition metals missed by 0.4 eV per atom on average, and a compound carries its elements' errors in proportion.", "The states at the Fermi level are averaged over about 0.1 eV.", "A label such as W1 counts that element's sites, in the structure's order.", "The formation energy is relative to ω-Ti (lower in r²SCAN than its usual form), bcc V and bcc W.", "Our list of phases has no other structure of this formula, so none was compared."], "values": {"formation_energy_eV_per_atom": -0.031, "energy_above_hull_meV_per_atom": 55, "cohesive_energy_eV_per_atom": 6.76, "band_gap_eV": 0.0, "states_at_fermi_level_per_eV_per_atom": 0.88, "unenhanced_sommerfeld_coefficient_mJ_per_K2_per_mol_of_atoms": 2.09, "density_g_per_cm3": 14.66, "volume_Å3_per_atom": 15.13, "magnetic_order": "none", "formation_energy_with_spin_orbit_eV_per_atom": -0.021, "band_gap_with_spin_orbit_eV": 0.0, "states_at_fermi_level_with_spin_orbit_per_eV_per_atom": 0.9, "dimensions_of_bonding": 3, "is_polar": false, "nearest_neighbours_Å": {"Ti–W": 2.7, "V–W": 2.7, "W–W": 2.7}, "neighbours": {"Ti": "10 W (8 at 2.70 and 2 at 3.12 Å) and 4 V at 3.11 Å", "V": "10 W (8 at 2.70 and 2 at 3.11 Å), 2 Ti at 3.11 Å and 2 V at 3.12 Å", "W1": "8 W at 2.70 Å, 4 V at 3.11 Å and 2 Ti at 3.12 Å", "W2": "2 Ti at 2.70 Å, 4 V at 2.70 Å and 8 W (2 at 2.70, 4 at 3.11 and 2 at 3.12 Å)"}, "lowest_mixture_of_other_formulas": [{"formula": "VW2", "space_group": "I4/mmm", "share_of_atoms": 0.75, "formation_energy_eV_per_atom": -0.096, "structure_is_from": "OQMD"}, {"formula": "TiW4", "space_group": "R-3m", "share_of_atoms": 0.156, "formation_energy_eV_per_atom": -0.085, "structure_is_from": "our own calculations"}, {"formula": "Ti", "share_of_atoms": 0.094}], "energy_above_that_mixture_meV_per_atom": 55}, "structure": {"cell": {"a": 6.228, "c": 6.243}, "sites": [["Ti", "2a", 0, 0, 0], ["V", "4c", 0, 0.5, 0], ["W", "2b", 0, 0, 0.5], ["W", "8f", 0.25, 0.25, 0.25]], "relaxed_in": "r²SCAN", "before_relaxation": {"source": "a calculated one from the Alexandria database", "space_group": "I4/mmm", "cell": {"a": 6.26, "c": 6.275}, "sites": [["Ti", "2a", 0, 0, 0], ["V", "4c", 0, 0.5, 0], ["W", "2b", 0, 0, 0.5], ["W", "8f", 0.25, 0.25, 0.25]]}}, "notes_on_the_results": {"notes": ["No lower state came from starting with parallel or opposed spins."]}, "run_times": {"relaxation_and_ground_state": ["The learned potential PET-OMat, first guess at the structure, which DFT may not use (8 atoms): 7 s on 4 vCPUs (AMD EPYC).", "r²SCAN single point, 16 runs: from 7 s (8 atoms, 256 k-points, light settings) to 25 s (16 atoms, 128 k-points, spin-polarised, light settings) on 4 vCPUs (AMD EPYC), summing to 3.9 min.", "r²SCAN single point, 2 runs (16 atoms, 128 k-points, spin-polarised, light settings): 13 to 14 s each on 16 vCPUs.", "r²SCAN relaxation (8 atoms, 7×7×7 k-mesh, 4 steps): 13 s on 4 vCPUs (AMD EPYC).", "r²SCAN single point with band energies (8 atoms, 8×8×8 k-mesh, bands at 163 k-points): 20 s on 4 vCPUs (AMD EPYC).", "r²SCAN single point with density of states (8 atoms, 6×6×6 k-mesh, 12×12×12 k-mesh for the density of states): 18 s on 4 vCPUs (AMD EPYC).", "r²SCAN+SOC single point with density of states (8 atoms, 6×6×6 k-mesh, 12×12×12 k-mesh for the density of states): 21 s on 16 vCPUs (AMD EPYC).", "Together these used 32 vCPU-minutes."]}}